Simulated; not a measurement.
{"formula": "ScRhPtIn", "space_group": "I-4m2", "property": "plasma frequency and Fermi velocity", "method": {"name": "r²SCAN", "program": "The DFT code and BoltzTraP2 26.3.1", "known_error": "In our tests on 28 metals, its plasma frequencies missed the measured ones by 13% in the median and were mostly too high, most of all in the magnets Fe and FeSn, at 1.7 and 2.6 times the measured."}, "notes": ["BoltzTraP2 interpolated the bands from 288 irreducible k-points. The sums over the Fermi surface are at 300 K, without spin–orbit coupling. The plasma frequency is Drude's, unscreened. All electrons are taken to have one mean free path λ, which isn't calculated. Correlations that make electrons heavier are left out."], "structure": {"cell": {"a": 4.307, "c": 7.252}, "sites": [["Sc", "2a", 0, 0, 0], ["Rh", "2c", 0, 0.5, 0.25], ["Pt", "2d", 0, 0.5, 0.75], ["In", "2b", 0, 0, 0.5]], "relaxed_in": "r²SCAN", "starting_structure": "a calculated one from the Alexandria database"}, "values": {"plasma_frequency_eV": 5.06, "rms_fermi_velocity_1e5_m_per_s": 7.94, "resistivity_times_mean_free_path_1e-16_ohm_m2": 15.5, "lowest_plasma_frequency_eV": 2.7, "highest_plasma_frequency_eV": 7.88, "resistivity_times_mean_free_path_along_best_axis_1e-16_ohm_m2": 6.54, "resistivity_times_mean_free_path_along_worst_axis_1e-16_ohm_m2": 49.5}, "ground_state": {"method": "r²SCAN", "program": "dft", "energy_above_hull_meV_per_atom": 2, "magnetic_order": "none"}, "notes_on_the_results": {"notes": ["The plasma frequency is 2.70 eV in the ab plane and 7.88 along c, with a root mean square of 5.06. On their own k-mesh, these sums have 0.26 states per eV and atom at the Fermi level.", "The resistivity times λ is 49.5 × 10⁻¹⁶ Ω m² in the ab plane and 6.54 along c, with a harmonic mean of 15.5."]}, "run_times": {"this_property": ["r²SCAN single point with band energies, 3 runs (4 atoms, 9×9×9 k-mesh): from 11 s (bands at 105 k-points) to 19 s (bands at 320 k-points) on 4 vCPUs (AMD EPYC), summing to 45 s.", "BoltzTraP2, band interpolation and Boltzmann transport, 2 runs (4 atoms, 4 bands): 11 s (105 irreducible k-points) and 11 s (288 irreducible k-points) on 4 vCPUs (Intel Xeon).", "Together these used 4.5 vCPU-minutes."]}}